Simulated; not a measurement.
{"formula": "Ca0.375La0.625VO3", "space_group": "Pnma", "property": "random alloy", "of": {"alloy": "Ca1-xLaxVO3", "x": 0.625}, "method": {"name": "r²SCAN+U (U = 1 eV on V) on a special quasirandom cell of 80 atoms, at 0 K and without the entropy of mixing; the gap is HSE06's without spin–orbit coupling, from that cell's highest filled level to its lowest empty one", "program": "The DFT code, and icet 4.0 for the arrangement", "known_error": "In our tests on seven magnetic oxides of Ti or V, HSE06's gap was 0.9 to 2.2 eV wider than the measured one."}, "notes": ["The gap is that of one small arrangement, whose outermost levels may lie on a few atoms, so it can differ in a larger cell.", "HSE06 can hold up the moments of an open d shell, and open a false gap in a compound that is really a metal, or make a real gap far too wide.", "r²SCAN+U can choose the wrong magnetic order for an end member, or give one to a crystal that really has none.", "The formation energy is relative to fcc Ca, double hcp La, V's fitted energy and O₂'s fitted energy."], "caution": "Some of these results are doubtful; see the notes after them.", "values": {"band_gap_eV": 1.54, "mixing_energy_meV_per_atom": -5.2, "interaction_parameter_eV_per_shared_site": -0.111, "formation_energy_eV_per_atom": -3.15, "net_spin_moment_μB_per_atom": 0.0, "mean_sizes_of_spin_moments_in_atomic_spheres_μB": {"V": 1.21}, "density_g_per_cm3": 5.73, "volume_Å3_per_atom": 11.64, "volume_above_vegards_law_percent": 0.2}, "structure": {"cell": {"a": 5.468, "b": 7.787, "c": 5.466}, "sites": [[{"Ca": 0.375, "La": 0.625}, "4c", 0.029, 0.25, 0.4948], ["V", "4a", 0, 0, 0], ["O", "4c", 0.486, 0.25, 0.5686], ["O", "8d", 0.2219, 0.5356, 0.7116]], "relaxed_in": "r²SCAN+U", "starting_structure": "one between the relaxed CaVO3 and LaVO3, both begun in the structure of CaVO3, which is a calculated one from the Materials Project"}, "ground_state": {"method": "r²SCAN+U", "program": "dft", "energy_above_hull_meV_per_atom": 3}, "notes_on_the_results": {"notes": ["Among measured and predicted phases the hull is of CaLaV2O6 (Pmn2_1) and LaVO3 (Pnma), and lies 8 meV per atom below the end members in this structure, from which the mixing energy is taken.", "The cell's spins were started in the antiferromagnetic order that was found for LaVO3, with its ions' orbitals filled as in the end members. No other start was tried, so a lower state may exist, and a real alloy's spins may be disordered. The mixing energy is taken from each end member's own lowest state, which for CaVO3 is antiferromagnetic.", "A U can give moments to a compound with one d electron that really has none, as it does the metal SrVO₃, and VO₂, whose ions really pair. An end member here has similarly small moments, so the alloy's values may share that doubt.", "The structure is the supercell's average, in CaVO3's symmetry, and the atoms lie up to 0.14 Å from its sites. A learned potential took the relaxation's first steps, and DFT finished it."]}, "run_times": {"this_property": ["r²SCAN+U single point, 15 runs (20 atoms): from 11 s (36 k-points, light settings) to 48 s (24 k-points, spin-polarised, light settings) on 4 vCPUs (AMD EPYC), summing to 6.3 min.", "r²SCAN+U single point, 40 runs (spin-polarised): from 10 s (20 atoms, 192 k-points, light settings) to 12 min (80 atoms, 48 k-points) on 16 vCPUs, summing to 28 min.", "r²SCAN+U search for the lowest filling of the orbitals, 5 runs (20 atoms, spin-polarised, light settings): from 15 s to 8.1 min (both of those: 18 k-points) on 4 vCPUs (AMD EPYC), summing to 20 min.", "r²SCAN+U relaxation, 9 runs (spin-polarised): from 18 s (20 atoms, 96 k-points, 10 steps) to 14 min (80 atoms, 3×3×3 k-mesh, 5 steps) on 16 vCPUs, summing to 20 min.", "r²SCAN+U single point with band energies, 8 runs (spin-polarised): from 16 s (20 atoms, 200 k-points, bands at 10 k-points) to 19 min (80 atoms, 48 k-points, bands at 119 k-points) on 16 vCPUs (AMD EPYC), summing to 40 min.", "The learned potential PET-OMat, first guess at the structure, which DFT may not use (20 atoms): 9 s on 4 vCPUs (AMD EPYC).", "The learned potential PET-OMat, relaxations of the shaken end members, with the choice of their supercell (80 atoms): 37 s on 4 vCPUs (AMD EPYC).", "icet and the learned potential PET-OMat, search for a special quasirandom structure, and its relaxation to start DFT from (80 atoms): 45 s on 4 vCPUs (AMD EPYC).", "r²SCAN+U relaxation, unconverged, 2 runs (80 atoms, 3×3×3 k-mesh, spin-polarised): 23 min (6 steps) and 31 min (7 steps) on 16 vCPUs (AMD EPYC).", "HSE06 single point with band energies (80 atoms, 8 k-points, bands at 2 k-points, spin-polarised): 8.2 min on 32 vCPUs (AMD EPYC).", "Together these used 44 vCPU-hours.", "Its runs, timed or not, include those on its pure end members."]}}